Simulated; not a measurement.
{"formula": "B6As", "space_group": "R-3m", "property": "point defect", "of": {"defect": "S on As's site"}, "method": {"name": "r²SCAN supercell at one k-point, searched from several starting structures in PBEsol, corrected for its size, and set against HSE06's band edges", "program": "VASP 6.6.1, with our DFT code for the band edges and the permittivity, and pydefect 0.10.1 for the correction", "known_error": "Twenty donors' levels were 0.15 eV from measured ones on average, but the seven deeper than 0.1 eV were 0.4 off and the worst 1.4; formation energies were 0.5 eV off for Schottky and Frenkel pairs, nearly all in halides, and a like calculation of neutral oxygen vacancies was 0.8 eV off."}, "notes": ["Charges from +1 to −1 were calculated, in a supercell of 112 atoms whose images lie 10.6 Å apart. There, at one mean-value k-point, away from Γ, VASP relaxed nine defect structures with PBEsol, and then, with r²SCAN, the best at each charge that the defect held. A relaxation stops, often at its first step in the second functional, once it is predicted to gain under 4 meV more in the first or 8 meV in the second, and that gain is counted. One that runs out of steps may have up to 50 meV left. The size correction (after Kumagai and Oba) uses a static permittivity of 7.5 to 8.2 by axis.", "The remaining notes are on the crystal's structure and ground state.", "The gap in r²SCAN is typically 20 to 30% too narrow, by our tests."], "caution": "Some of these results are doubtful; see the notes after them.", "structure": {"cell": {"a": 6.132, "c": 11.896}, "sites": [["B", "18h", 0.1033, 0.8967, 0.3816], ["B", "18h", 0.1503, 0.8497, 0.5279], ["As", "6c", 0, 0, 0.1004]], "relaxed_in": "r²SCAN", "starting_structure": "a calculated one from the Materials Project"}, "values": {"host_band_gap_eV": 3.4, "stable_charges": [1, 0, -1], "transition_levels": [{"charges": "+1/0", "above_valence_band_eV": 1.96, "below_conduction_band_eV": 1.45}, {"charges": "0/-1", "above_valence_band_eV": 3.04, "below_conduction_band_eV": 0.36}], "formation_energy_with_fermi_level_at_valence_band_top_eV": {"+1": -0.49, "0": 1.47, "-1": 4.51}, "formation_energy_with_fermi_level_in_mid_gap_eV": 1.21, "growth_for_these_energies": {"favours_the_defect": "most", "chemical_potentials_from_elements_at_0_K_eV": {"S": -0.72, "As": 0.0}, "in_equilibrium_with": ["solid B₆S from our own calculations"]}, "unpaired_electrons": {"+1": 0, "0": 1, "-1": 0}, "capture_of_a_carrier": {"charge_before": 0, "captures": "hole", "zero_phonon_line_eV": 1.96, "relaxation_energy_eV": 0.35, "mean_phonon_energy_meV": 44, "huang_rhys_factor": 8.0, "classical_barrier_to_nonradiative_capture_eV": 1.85, "emission_peak_if_radiative_eV": 1.61, "emission_width_at_300_K_eV": 0.35}}, "ground_state": {"method": "r²SCAN", "program": "our DFT code", "energy_above_hull_meV_per_atom": 0, "magnetic_order": "none"}, "notes_on_the_results": {"notes": ["Aligned by the mean electrostatic potential, HSE06's valence-band top lies 0.34 eV below r²SCAN's, and its conduction-band bottom 0.18 eV above r²SCAN's, whose gap is 2.88 eV with the supercell's settings. Unless it is said below, a deep level stays put while those edges move, so its depth changes by that edge's shift.", "At a charge of +1, it has 3 B at 1.96 Å and 1 As at 2.41 Å, where As had 3 B at 2.00 Å and 1 As at 2.39 Å. At a charge of 0, with one unpaired electron and 51% of the atoms' spin on one As, it has 3 B at 1.91 Å, where As had 3 B at 2.00 Å and 1 As at 2.39 Å (of which 1 As is now 2.75 Å away). At a charge of −1, it has 3 B at 1.88 Å, where As had 3 B at 2.00 Å and 1 As at 2.39 Å (of which 1 As is now 2.95 Å away), and lies 0.5 Å off the site.", "At a charge of 0 the defect can capture a hole from the valence-band top, which frees 1.96 eV. The atoms then move, by 1.7 amu^½ Å in mass-weighted distance, and give 0.35 eV to phonons, so the emission peaks at 1.61 eV. By the forces that set off that motion, the phonons' mean energy is 44 meV, and so the Huang–Rhys factor is 8.0. That makes the band 0.29 eV wide at half its height in the cold, and 0.35 eV at 300 K. The two states' parabolas cross 1.9 eV up, which is the classical barrier to capture without light. Any error in HSE06's gap passes into these energies. Stiff modes rule the phonons' mean energy, so the Huang–Rhys factor is a lower bound. In our tests in GaN, this method's emission peaks were 0.15 to 0.9 eV too low.", "With the Fermi level less than 0.49 eV above the valence-band top its energy is below zero, so it would form until it had pushed the Fermi level back.", "Only the nearest neighbours are listed, so longer bonds may be left out. HSE06 often makes so wide a gap too narrow, by a few tenths of an eV or, in the widest, by over 2 eV, so levels may lie further from one edge or both than is given, and one just inside the true gap may be missed. The edges' error also passes into the formation energies of charged states, and of those with a shallow or localised carrier."]}, "run_times": {"this_property": ["Our DFT code, r²SCAN single point (14 atoms, 80 k-points): 4 s on 4 vCPUs (AMD EPYC 9R14).", "Our DFT code, HSE06 single point with band energies (14 atoms, 80 k-points, bands at 5 k-points): 41 s on 16 vCPUs (AMD EPYC).", "Our DFT code, r²SCAN single point with band energies (14 atoms, 175 k-points, bands at 4 k-points): 8 s on 4 vCPUs (AMD EPYC).", "Our DFT code, r²SCAN DFPT Γ-point phonons, permittivity and Born charges with their ground state (14 atoms, 5×5×5 k-mesh, further k-points of its own for the field's response): 18 s on 16 vCPUs (AMD EPYC).", "pydefect, finite-size charge corrections, 10 runs: 2 to 3 s each on 4 vCPUs, summing to 23 s.", "Its runs, timed or not, include those on the perfect crystal, and any on an element, but not those behind its hull of competing phases."]}}